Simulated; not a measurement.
{"formula": "Li4AgBr5", "space_group": "P3m1", "property": "orbital make-up of the electronic states", "method": {"name": "r²SCAN+rVV10, with Löwdin's projections of the states", "program": "our DFT code", "known_error": "In our tests on 61 crystals, our DFT code and VASP agreed within 0.05 eV on a centre and 1 point on a share nine times in ten, but another choice of orbitals often changes a share by 10 to 60% of itself, and typically moves a centre by 0.1 eV, or by 0.3 for an early metal's d and 0.7 for a metal's p."}, "notes": ["Our DFT code projects the states on free atoms' orbitals, made orthogonal by Löwdin's method, and our own script averages over energy, so counts and shares are approximate.", "A shell's centre is the mean energy of the middle 80% of its filled states, over all its element's atoms, and its marks are the means around their 10% and 90% points. Its count includes its share of the bonds, so a formally empty shell has one too.", "Energies are from the valence-band top, and states are counted down to −12 eV, or −17 for Br 4p. A shell may have gaps between its marks, so its centre is a mean and needn't be a level. Weight in a distant band can pull a mark far out, and the centre too.", "The shares of the highest filled and the lowest empty state are means over any states that are degenerate with them. Those within 0.3 eV can differ, since a flatter band nearby can outweigh that state.", "These states are calculated without spin–orbit coupling, which would split Br 4p.", "The remaining notes are on the crystal's structure and ground state.", "r²SCAN+rVV10 puts Cu's and Ag's filled d levels too high, so such a compound's gap is typically 1 to 2 eV too narrow, and can close."], "caution": "Some of these results are doubtful; see the notes after them.", "values": {"filled_shells": {"Ag 4d": {"electrons_per_atom": 9.9, "centre_eV": -2.33, "lower_mark_eV": -3.8, "upper_mark_eV": -0.8}, "Br 4p": {"electrons_per_atom": 5.7, "centre_eV": -2.67, "lower_mark_eV": -3.7, "upper_mark_eV": -1.5}}, "shares_within_0.3_eV_of_the_valence_band_top_percent": {"Br 4p": 59, "Ag 4d": 40, "the rest": 1}, "shares_within_0.3_eV_of_the_conduction_band_bottom_percent": {"Br 4p": 11, "the rest": 89}, "shares_of_the_highest_filled_state_percent": {"Br 4p": 61, "Ag 4d": 38, "the rest": 1}, "shares_of_the_lowest_empty_state_percent": {"Br 4p": 8, "the rest": 92}}, "structure": {"cell": {"a": 4.159, "c": 34.027}, "sites": [["Li", "1a", 0, 0, 0], ["Li", "1a", 0, 0, 0.1936], ["Li", "1a", 0, 0, 0.3878], ["Li", "1a", 0, 0, 0.582], ["Li", "1a", 0, 0, 0.7913], ["Li", "1b", "1/3", "2/3", 0.0965], ["Li", "1b", "1/3", "2/3", 0.2907], ["Li", "1b", "1/3", "2/3", 0.4849], ["Ag", "1b", "1/3", "2/3", 0.6822], ["Ag", "1b", "1/3", "2/3", 0.8909], ["Br", "1a", 0, 0, 0.1198], ["Br", "1a", 0, 0, 0.314], ["Br", "1a", 0, 0, 0.5082], ["Br", "1a", 0, 0, 0.7173], ["Br", "1a", 0, 0, 0.926], ["Br", "1b", "1/3", "2/3", 0.0227], ["Br", "1b", "1/3", "2/3", 0.2169], ["Br", "1b", "1/3", "2/3", 0.4111], ["Br", "1b", "1/3", "2/3", 0.6044], ["Br", "1b", "1/3", "2/3", 0.8131]], "relaxed_in": "r²SCAN+rVV10", "starting_structure": "a calculated one from the Alexandria database"}, "ground_state": {"method": "r²SCAN+rVV10", "program": "our DFT code", "energy_above_hull_meV_per_atom": 29, "magnetic_order": "none"}, "notes_on_the_results": {"notes": ["The rest of the states lies in shells that aren't named, such as most elements' outer s, or in no orbital, as between the atoms. At the conduction-band bottom it is so large that the named shells are a poor description. Most metals' empty p shells aren't projected on, so their neighbours' counts and shares take in part of that weight."]}, "run_times": {"this_property": ["Our DFT code, r²SCAN+rVV10 single point with density of states (20 atoms, 147 k-points, 675-point k-mesh for the density of states): 76 s on 16 vCPUs (Intel Xeon)."]}}